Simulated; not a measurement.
{"step": "the O vacancy + H₂ → 2 H on its cations", "site": "a vacancy of O", "place": "2.0 Å into the amorphous Al₂O₃ from interface 2, amorphous InGaZnO₄ over amorphous Al₂O₃", "stack": "amorphous Al₂O₃ on amorphous InGaZnO₄", "series": ["the reactions of one O vacancy (at O73, a vacancy of O) in a stack of amorphous Al₂O₃ on amorphous InGaZnO₄, by the reagent", "the step the O vacancy + H₂ → 2 H on its cations, at the O vacancy of amorphous Al₂O₃ in a stack of amorphous Al₂O₃ on amorphous InGaZnO₄, by its depth at interface 2, amorphous InGaZnO₄ over amorphous Al₂O₃", "the O vacancy + H₂ → 2 H on its cations, at the vacancy that O73 leaves in a stack of amorphous Al₂O₃ on amorphous InGa₃Zn₂O₈, and in stacks made from the same glass, by the channel's share of In among In and Ga"], "model": "The clean cell has 270 atoms and is 11.0 × 11.0 Å in the plane. It repeats 14 Å of amorphous InGaZnO₄ and 11 Å of amorphous Al₂O₃, with no vacuum. The periodic stack has 14 Å of amorphous InGaZnO₄ and 11 Å of amorphous Al₂O₃, with two abrupt interfaces and no hydrogen. Both glasses were melted and quenched together, with walls to keep their cations from mixing, on the learned potential NEP89, and then annealed on the learned potential PET-MAD, while a restraint kept the layers from polarising along the normal. This one was chosen from 8 that r²SCAN relaxed, by their energies, gaps, built-in fields and odd coordinations. r²SCAN aged it by keeping whichever of 630 local disturbances lowered it, and relaxed its atoms and its period at a fixed area. The disorder of so small a cell leaves a built-in field of about 0.4 V/nm in the amorphous InGaZnO₄, in r²SCAN. It is one model of many possible local structures.", "method": "Plane-wave PAW DFT in our DFT code, with waves that fade out about a cutoff of 510 eV and end at 561, the one k-point (¼, ¼, ¼) and 0.01 eV of Gaussian smearing. A model of springs sketched routes for this step, with its possible partners and the sides from which they meet. A learned potential followed those, and proposed 2 routes. The meta-GGA r²SCAN took a single point at each one's top, and relaxed the ends of each, with all atoms free in a fixed lattice. It ran a climbing-image nudged elastic band of five inner images on 2 of them, and the one with about the lowest top is given, with a preference for the named bonds and for low ends. That path dipped under an end, so it was run again from the dip. The values in the screened hybrid HSE06, the double range-separated hybrid HISS, r²SCAN+rVV10 and the GGA RPBE are single points on r²SCAN's structures. The periodic images of each stage's fitted dipole are removed by this study's own model of layered dielectrics. Every functional's start, top and end were solved with a search for lower electronic states. This is one step at one site of one model, and another mechanism can be lower. The energies have no vibrations, tunnelling or temperature.", "known_errors": "Against 10 measured activation energies of H₂'s reaction with dangling bonds and of the H's loss, with zero-point terms, HSE06 was 0.35 eV off on average (16% of their size). That missed our marks, but beat predicting no change between like cases. The others' mean misses were: HISS 0.36 eV (17%), r²SCAN 0.39 eV (18%). At the Si and Ge of a channel, its barriers counted from H₂ in the gas were on average 0.33 eV too low (21%), and its energies to free an H atom 0.48 eV too high (18%). Some of the measured barriers count from H₂ dissolved in the oxide, which could move that first error by 0.1 eV (6%) either way. Those are all in Si, SiGe, SiC or SiO₂, and no other material's, passivant's or step's energy was checked. In 162 cases drawn at random, a wider search from another seed found a top over 0.1 eV lower in r²SCAN for 11, by up to 1.05 eV (65% of its barrier). In 124 cases, VASP's r²SCAN barrier on the same structures differed by 0.01 eV on average (0.9%). A site alone was relaxed once from the clean stack's structure, with no search for lower forms. ", "notes": ["In r²SCAN an atom over 5 Å away moves by over 0.4 Å between the ends, so the energies may include a change in the stack itself.", "The hybrids' values are single points on r²SCAN's path.", "In HSE06, HISS, r²SCAN, r²SCAN+rVV10 and RPBE the start has two electrons in the stack's own bands, or on atoms further from the site. Its energy then may depend on this thin cell, so no barrier or reaction energy uses it.", "In HSE06, HISS, r²SCAN, r²SCAN+rVV10 and RPBE the top has an electron in the stack's own bands, or on atoms further from the site. Its energy then may depend on this thin cell, so no barrier or reaction energy uses it."], "conventions": "The reaction energy is the end's less the start's. Each is this route's own local minimum, with the reactants or the products side by side, and their lowest form can lie well under it. Atoms keep their numbers in the clean stack, but for added ones and the site's own H, which follow those, and z runs across the layers. Each near atom is given in one periodic image, so a bond may cross the cell's edge. An IAO charge is an atom's charge in our DFT code's intrinsic atomic orbitals.", "bonds_in_r²SCAN": {"broken": ["Ga9–O96", "Ga15–O128", "Zn46–O77", "Zn49–O88", "O82–Al176", "O86–Al185", "O97–Al160", "O108–Al166", "Al165–O269", "Al187–O249", "H271–H272"], "formed": ["Ga5–O96", "Ga9–O89", "Ga9–O97", "Zn46–O92", "Zn49–O80", "O82–Al149", "O97–Al187", "Al160–H272", "Al162–O269", "Al165–O222", "Al166–H271"]}, "eV over the neutral site alone and H₂ in the gas": {"end": {"HSE06": -0.21, "HISS": -0.4, "r²SCAN": -0.37, "r²SCAN+rVV10": -0.46, "RPBE": 0.28}}, "paths": {"r²SCAN": {"note": "These energies are of the electronic state that the band followed. With the atoms unmoved, the search for lower states lowered the top by 0.43 eV. Only the start, top and end were searched.", "distance_along_it_angstrom": [0.0, 1.2, 2.94, 4.65, 6.23, 7.39, 9.46], "uncorrected_energy_eV": [0.0], "lengths_angstrom": {"Ga5–O96": [2.42, 2.41, 2.23, 2.07, 2.06, 2.09, 2.07], "Ga9–O89": [2.77, 2.73, 2.21, 2.02, 2.04, 2.03, 2.02], "Ga9–O96": [2.1, 2.09, 2.33, 2.58, 2.76, 2.73, 2.59], "Ga9–O97": [2.63, 2.61, 2.22, 2.14, 2.01, 1.98, 2.03], "Ga15–O128": [2.25, 2.33, 2.83, 2.97, 3.04, 3.05, 3.09], "Zn46–O77": [2.23, 2.25, 2.25, 2.2, 2.54, 2.73, 2.69], "Zn46–O92": [2.9, 2.88, 2.62, 2.23, 2.2, 2.21, 2.11], "Zn49–O80": [2.61, 2.52, 2.19, 2.12, 2.09, 2.07, 2.06], "Zn49–O88": [2.11, 2.15, 2.45, 2.52, 2.55, 2.57, 2.65], "O82–Al149": [2.58, 2.58, 2.59, 2.65, 2.6, 2.51, 2.14], "O82–Al176": [2.16, 2.16, 2.14, 2.09, 2.14, 2.22, 2.6], "O86–Al185": [2.04, 2.04, 2.04, 2.05, 2.01, 2.05, 2.75], "O97–Al160": [1.8, 1.8, 1.85, 2.65, 3.42, 3.44, 3.41], "O97–Al187": [2.96, 2.95, 2.96, 2.13, 2.07, 2.1, 1.94], "O108–Al166": [1.9, 1.9, 1.91, 1.9, 2.09, 2.59, 3.16], "Al160–H272": [3.79, 4.15, 3.2, 2.78, 1.67, 1.55, 1.59], "Al162–O269": [2.83, 2.81, 2.74, 2.0, 2.02, 2.06, 2.1], "Al165–O222": [2.59, 2.58, 2.56, 2.4, 2.12, 2.11, 2.19], "Al165–O269": [1.96, 1.96, 1.94, 2.44, 2.57, 2.42, 2.44], "Al166–H271": [3.05, 3.11, 2.87, 2.96, 1.85, 1.61, 1.65], "Al187–O249": [1.88, 1.88, 1.88, 2.09, 2.17, 2.14, 2.57], "H271–H272": [0.75, 0.74, 0.74, 0.75, 1.1, 1.96, 2.13]}}}, "hydrogen's_vibrations_in_r²SCAN": {"moving_atoms_with_all_others_held": ["H271", "H272"], "harmonic_modes_per_cm": {"start": [211, 409, 432, 441, 506, 4349], "top": [137, 539, 622, 695, 846, 1470], "end": [640, 748, 842, 1034, 1617, 1884]}, "note": "The top's unstable mode needs atoms that are held here, so it isn't among these, and the top's zero-point term keeps a mode too many.", "zero_point_energy_to_add_eV": {"barrier": {"H": -0.126, "D": -0.089}, "reverse_barrier": {"H": -0.152, "D": -0.108}, "reaction_energy": {"H": 0.026, "D": 0.018}}}, "electrons_in_HSE06": {"gap of amorphous InGaZnO₄, eV": 2.62, "start": {"iao_charges": {"H271": 0.04, "H272": 0.0, "Al160": 1.36, "Al166": 1.33}}, "top": {"iao_charges": {"H271": -0.05, "H272": -0.1, "Al160": 1.2, "Al166": 1.23}, "hirshfeld_spins": {"H271": -0.25, "Al160": -0.17, "H272": -0.15, "Al166": -0.13}}, "end": {"iao_charges": {"H271": -0.23, "H272": -0.25, "Al160": 1.2, "Al166": 1.13}, "localised orbitals over the valence edge of amorphous InGaZnO₄": [{"eV": 0.77, "spin": "both", "filling": 1.0, "largest_shares": {"H271": 0.35, "O209": 0.25, "H272": 0.12}}]}}, "ends_in_r²SCAN": {"start": [{"atom": "H271", "bonds_angstrom": {"H272": 0.745}}, {"atom": "H272", "bonds_angstrom": {"H271": 0.745}}, {"atom": "Al160", "bonds_angstrom": {"O89": 1.751, "O244": 1.783, "O97": 1.796, "O194": 1.806}, "bond_angles_degrees": [90.3, 106.0, 106.7, 113.4, 116.0, 123.8]}, {"atom": "Al166", "bonds_angstrom": {"O209": 1.694, "O139": 1.726, "O208": 1.758, "O108": 1.901}, "bond_angles_degrees": [87.8, 101.3, 113.4, 114.9, 117.8, 118.3]}], "end": [{"atom": "H271", "bonds_angstrom": {"Al166": 1.654}}, {"atom": "H272", "bonds_angstrom": {"Al160": 1.595}}, {"atom": "Al160", "bonds_angstrom": {"H272": 1.595, "O244": 1.767, "O194": 1.776, "O89": 1.794}, "bond_angles_degrees": [98.3, 106.7, 107.1, 107.3, 117.5, 120.5]}, {"atom": "Al166", "bonds_angstrom": {"H271": 1.654, "O209": 1.742, "O139": 1.746, "O208": 1.834}, "bond_angles_degrees": [88.8, 98.4, 109.7, 112.7, 118.3, 123.3]}]}, "near_atoms_in_r²SCAN_angstrom": {"start": {"H272": [-1.24, -0.26, 0.71], "H271": [-1.92, -0.09, 0.44], "Al160": [2.47, -0.95, 0.38], "O255": [-0.72, -1.57, -1.74], "O194": [2.51, 0.84, 0.62], "O89": [1.26, -1.58, 1.47], "O244": [2.26, -1.5, -1.3], "Al166": [-1.24, 2.85, 0.06], "O135": [0.4, 1.07, 2.46], "O139": [-1.47, 1.97, -1.41], "Al181": [1.45, 2.01, 1.48], "O118": [-1.03, -2.85, 1.21], "Al191": [-0.96, -2.87, -0.55], "Al151": [-0.26, 1.58, -2.74], "O217": [0.88, 0.22, -3.12], "Al161": [1.14, -1.52, -2.7], "O208": [0.4, 3.17, 0.6], "Al175": [-2.18, -0.76, -2.47], "Ga5": [0.59, -0.72, 3.08], "O236": [1.09, 2.62, -2.06], "O209": [-2.29, 2.42, 1.32], "O123": [-3.39, 0.07, -1.47], "O257": [-1.24, -0.75, 3.41], "In32": [-1.6, 1.46, 3.21], "O86": [0.43, -4.06, -0.41], "Al177": [4.21, 1.37, 0.24], "Al142": [-3.42, 1.97, -1.8], "Al165": [4.02, -2.31, -1.3], "O96": [1.15, -3.05, 3.38], "O69": [-4.15, -1.26, 1.6], "O222": [4.84, 0.04, -0.57], "Ga9": [3.19, -2.95, 2.91], "O108": [-1.3, 4.65, -0.57], "O97": [3.9, -2.02, 0.56], "Al185": [0.38, 5.01, 0.25], "O92": [2.54, -4.14, 1.56], "O80": [-3.71, 1.37, 3.07], "O269": [-5.13, -2.73, -0.82], "Al162": [-5.15, -0.13, -1.94], "O249": [2.06, 4.96, -0.48], "Al187": [3.39, -4.91, 0.22], "Zn46": [1.69, 4.62, 3.2], "Zn49": [-3.73, 3.81, 4.02], "O128": [4.08, -3.9, 4.21], "Al176": [-3.95, -1.88, -5.01], "O77": [3.44, 4.34, 4.55], "O88": [-4.69, -5.31, 3.89], "O82": [-4.37, -1.91, -7.12], "Ga15": [4.98, 5.24, 5.12], "Al149": [-5.09, -2.19, -9.59]}, "top, those over 0.1 Å from the start": {"H272": [0.0, 0.0, 0.0], "H271": [-0.46, 0.93, 0.38], "Al160": [1.58, -0.52, 0.2], "O194": [2.4, 1.0, 0.6], "O89": [1.6, -1.61, 1.59], "O244": [2.11, -1.4, -1.23], "Al166": [-1.12, 2.63, 0.09], "O135": [0.58, 1.03, 2.64], "O139": [-1.5, 2.1, -1.52], "Al181": [1.44, 2.13, 1.62], "O118": [-0.99, -2.66, 1.13], "Al161": [1.06, -1.57, -2.74], "O208": [0.41, 3.26, 0.72], "Ga5": [0.57, -0.82, 3.24], "O123": [-3.28, 0.1, -1.38], "O257": [-1.28, -0.7, 3.33], "In32": [-1.52, 1.44, 3.14], "Al177": [4.15, 1.28, 0.25], "Al165": [3.8, -2.05, -1.14], "O96": [0.7, -2.87, 3.38], "O69": [-4.12, -1.02, 1.67], "O222": [4.66, -0.25, -0.42], "Ga9": [3.26, -2.45, 2.42], "O97": [4.2, -2.66, 0.66], "O92": [2.38, -4.2, 1.67], "O80": [-3.71, 1.53, 3.18], "O269": [-4.65, -2.21, -0.88], "Al162": [-5.06, -0.41, -1.7], "Al187": [3.49, -4.57, 0.3], "Zn46": [1.84, 5.06, 2.9], "Zn49": [-3.66, 3.47, 3.97], "O128": [4.0, -3.52, 3.74], "O77": [3.65, 4.45, 4.58], "O88": [-4.71, -5.21, 3.88], "Ga15": [5.24, 5.13, 5.22]}, "end, those over 0.1 Å from the start": {"H272": [0.27, 0.31, -0.24], "H271": [-1.32, 0.37, 1.18], "Al160": [1.63, -0.42, 0.17], "O194": [2.54, 1.01, 0.7], "O89": [1.58, -1.55, 1.56], "O244": [2.16, -1.35, -1.24], "Al166": [-1.13, 1.76, 0.32], "O135": [0.65, 0.97, 2.74], "Al181": [1.51, 2.04, 1.71], "O118": [-1.04, -2.67, 1.19], "O208": [0.28, 2.86, 0.73], "Ga5": [0.59, -0.88, 3.22], "O209": [-2.34, 2.51, 1.32], "O123": [-3.34, 0.08, -1.34], "O257": [-1.25, -0.81, 3.56], "In32": [-1.52, 1.33, 3.11], "O86": [0.5, -3.75, -0.38], "Al165": [3.82, -2.06, -1.15], "O96": [0.78, -2.94, 3.29], "O69": [-4.1, -1.01, 1.69], "O222": [4.72, -0.2, -0.41], "Ga9": [3.17, -2.42, 2.45], "O108": [-1.24, 4.74, -0.74], "O97": [4.18, -2.62, 0.69], "Al185": [0.22, 4.59, 0.26], "O92": [2.39, -4.23, 1.67], "O80": [-3.68, 1.53, 3.2], "O269": [-4.76, -2.26, -0.88], "Al162": [-5.08, -0.37, -1.72], "O249": [1.83, 4.92, -0.5], "Al187": [3.6, -4.44, 0.38], "Zn46": [1.82, 5.1, 2.82], "Zn49": [-3.62, 3.44, 3.99], "O128": [3.94, -3.5, 3.75], "Al176": [-3.95, -1.87, -4.87], "O77": [3.7, 4.45, 4.63], "O88": [-4.7, -5.14, 3.91], "O82": [-4.44, -1.91, -7.42], "Ga15": [5.28, 5.15, 5.24], "Al149": [-5.05, -2.18, -9.46]}}, "other_routes_in_r²SCAN": ["Its top lies 0.24 eV over the given one's."], "run_times": ["r²SCAN relaxation in our DFT code (270 atoms): 71 s on 16 vCPUs (AMD EPYC).", "r²SCAN single point with a search for lower states in our DFT code, 5 runs (269 to 271 atoms): 135 to 1,742 s each on 16 vCPUs (AMD EPYC, Intel Xeon).", "sketches of the reaction's routes from a model of springs: 3 s on 2 vCPUs (AMD EPYC).", "searches for saddles and their ends with a learned potential, and not DFT (271 atoms): 62 s on one shared H100.", "r²SCAN single point in our DFT code, 2 runs (271 atoms): 69 to 75 s each on 16 vCPUs (Intel Xeon).", "r²SCAN relaxation of a reaction's end in our DFT code, 7 runs (269 to 271 atoms): 88 to 435 s each on 16 vCPUs (AMD EPYC, Intel Xeon).", "r²SCAN elastic band in our DFT code, 3 runs (271 atoms): 1,711 to 3,788 s each on 16 vCPUs (AMD EPYC, Intel Xeon).", "HSE06 single point with a search for lower states in our DFT code, 5 runs (269 to 271 atoms): 34 to 49 s each on one H200.", "HISS single point with a search for lower states in our DFT code, 5 runs (269 to 271 atoms): 48 to 67 s each on one H200.", "RPBE single point with a search for lower states in our DFT code, 5 runs (269 to 271 atoms): 80 to 286 s each on 16 vCPUs (AMD EPYC, Intel Xeon).", "r²SCAN+rVV10 single point with a search for lower states in our DFT code, 5 runs (269 to 271 atoms): 106 to 857 s each on 16 vCPUs (AMD EPYC, Intel Xeon).", "r²SCAN displacements of hydrogen in our DFT code, 3 runs (271 atoms): 451 to 538 s each on 16 vCPUs (AMD EPYC, Intel Xeon)."]}